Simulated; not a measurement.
{"formula": "AgBO2", "space_group": "Cc", "property": "surface energy and band edges", "of": {"face": "(1 1 0)", "terminations": ["half a plane of Ag, with O at 1.41 Å beneath it as cut", "half a plane of Ag, with O at 1.14 Å beneath it as cut"]}, "method": {"name": "r²SCAN on a slab", "program": "dft"}, "notes": ["The cut leaves half of one plane on each side, and a face that ends in a whole plane can have very different values.", "The cut breaks 3.5 Ag–O (2.10 to 2.12 Å) bonds per nm², besides 3.5 Ag–Ag (2.81 Å) and 1.7 Ag–O (2.82 Å) contacts, for the two new faces together.", "The slab's two sides differ, so its energy and stress are their means, and any pair of numbers is in the order of the terminations.", "The slab is bare and stoichiometric. A learned potential (PET-OMat) chose its cut.", "The remaining notes are on the crystal's structure and ground state.", "r²SCAN puts Cu's and Ag's filled d levels too high, so such a compound's gap is typically 0.8 to 1.5 eV too narrow, and can close."], "caution": "Some of these results are doubtful; see the notes after them.", "values": {"mean_surface_energy_J_per_m2": null, "ionisation_energy_eV": null, "electron_affinity_eV": null}, "structure": {"cell": {"a": 4.263, "b": 12.31, "c": 4.413, "beta": 99.51}, "sites": [["Ag", "4a", 0, 0.2405, 0], ["B", "4a", 0.1445, 0.0493, 0.6115], ["O", "4a", 0.0832, 0.0366, 0.2938], ["O", "4a", 0.2612, 0.1445, 0.7315]], "relaxed_in": "r²SCAN", "starting_structure": "a calculated one from the Open Quantum Materials Database", "slab": {"atoms": 80, "thickness_A": 19.9, "surface_cell": {"a": 6.51, "b": 8.83, "gamma": 93.1}}}, "ground_state": {"method": "r²SCAN", "program": "dft", "energy_above_hull_meV_per_atom": 63, "magnetic_order": "none"}, "notes_on_the_results": {"notes": ["As cut, the slab has an electric field inside, from a polar cut or from charge that passes between its sides, and it wasn't relaxed. Another termination of this face needn't have one. Such a field tilts a slab's levels, and makes its energy depend on its thickness. So its figures are unreliable, and none is given as a value.", "The remaining notes are on the crystal's structure and ground state.", "Another structure of this formula, one from the Materials Project in space group Pbcn, lies 63 meV per atom below the crystal."], "on_the_method": {"known_error": "None applies, since it gives no value."}}, "run_times": {"this_property": ["The learned potential PET-OMat, first guess at the structure, which DFT may not use (8 atoms): 12 s on 4 vCPUs (AMD EPYC).", "The learned potential PET-OMat, screening and relaxations of candidate slabs, 4 runs (at most 128 atoms): from 2.4 min (1 face) to 6.1 min (12 faces) on 16 vCPUs, summing to 15 min.", "r²SCAN single point, 10 runs (cell with vacuum): from 14 s (32 atoms, 25 k-points) to 2.6 min (48 atoms, 91 k-points) on 16 vCPUs (AMD EPYC), summing to 12 min.", "r²SCAN single point, 2 runs: 10 s (8 atoms, 135 k-points) and 18 s (24 atoms, 9 k-points, cell with vacuum) on 4 vCPUs (AMD EPYC).", "r²SCAN single point, 4 runs: from 22 s (8 atoms, 100 k-points) to 62 s (24 atoms, 25 k-points, cell with vacuum) on 4 vCPUs (Intel Xeon), summing to 2.3 min.", "r²SCAN single point (8 atoms, 2,093 k-points): 4 s on one H100 GPU.", "r²SCAN relaxation in a fixed cell (24 atoms, 16 k-points, cell with vacuum, 12 steps): 42 s on 4 vCPUs (AMD EPYC 9R45).", "r²SCAN relaxation in a fixed cell, 4 runs (cell with vacuum): from 28 s (32 atoms, 8 k-points, 8 steps) to 3.3 min (48 atoms, 45 k-points, 10 steps) on 16 vCPUs (AMD EPYC), summing to 5.9 min.", "r²SCAN single point with band energies (32 atoms, 25 k-points, bands at 56 k-points, cell with vacuum): 36 s on 16 vCPUs (AMD EPYC).", "r²SCAN single point with band energies, 2 runs (8 atoms, bands at 1 k-point): 7 s (60 k-points) and 9 s (80 k-points) on 4 vCPUs (AMD EPYC).", "HSE06 single point (8 atoms, 80 k-points): 10 s on 16 vCPUs (Intel Xeon).", "HSE06 single point, 2 runs (cell with vacuum): 26 s (24 atoms, 9 k-points) and 91 s (32 atoms, 15 k-points) on 16 vCPUs (AMD EPYC).", "Together these used 9.7 vCPU-hours and 4 s of an H100.", "These runs were for 5 cuts of its faces together."]}}